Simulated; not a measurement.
{"formula": "Ba2Pa(SH)S4", "space_group": "Cmc2_1", "property": "relaxed structure and formation energy", "method": {"name": "r²SCAN+rVV10", "program": "dft", "known_error": "On compounds of Pa to Cm in our tests, with or without rVV10, it missed over 50 measured formation enthalpies by 0.07 to 0.08 eV per atom and 147 volumes by 2.2% on average. Its competing phases and elements may have used any of our builds. Put on one zero, their energies agreed within 0.13 meV per atom in nine of ten, but about one magnetic run in fifty ended in another state."}, "notes": ["A learned potential took the relaxation's first steps, and DFT finished it. No distortion of lower symmetry was looked for, except any that an order of spins or orbitals brings, so the crystal may be unstable against one.", "The values with spin–orbit coupling rest on a further run, with no atom moved. All the others leave it out. With Pa to Cm we haven't tested the coupling's effect on the formation energy against measurement, and it can differ much between functionals and between programs.", "The hull is built from a list of measured and predicted phases of these elements, in the same method. Most of those were relaxed by a learned potential and then loosely by DFT, which in a few left the potential's cell as it was.", "In our tests the cohesive energies of Th to Cm missed by up to 1 eV per atom.", "A label such as Ba1 counts that element's sites, in the structure's order.", "Our list of phases has no other structure of this formula, so none was compared.", "Few compounds of Pa have been made, so a missing competing phase is likelier than usual.", "Protactinium has no stable isotope, so this crystal is radioactive.", "The gap in r²SCAN+rVV10 is typically 20 to 30% too narrow, by our tests.", "With spin–orbit coupling a gap in r²SCAN+rVV10 is usually too narrow, so it needn't be nearer the real one than the gap without."], "caution": "Some of these results are doubtful; see the notes after them.", "structure": {"cell": {"a": 4.21, "b": 17.196, "c": 12.63}, "sites": [["Ba", "4a", 0, 0.1176, 0], ["Ba", "4a", 0, 0.1231, 0.3495], ["Pa", "4a", 0, 0.1821, 0.6718], ["H", "4a", 0, 0.47, 0.3217], ["S", "4a", 0, 0.0388, 0.6678], ["S", "4a", 0, 0.3062, 0.033], ["S", "4a", 0, 0.3093, 0.3114], ["S", "4a", 0, 0.335, 0.6734], ["S", "4a", 0, 0.4976, 0.9195]], "relaxed_in": "r²SCAN+rVV10", "before_relaxation": {"source": "a calculated one from the Alexandria database", "space_group": "Cmc2_1", "cell": {"a": 4.239, "b": 17.909, "c": 12.674}, "sites": [["Ba", "4a", 0, 0.1097, 0], ["Ba", "4a", 0, 0.1288, 0.3645], ["Pa", "4a", 0, 0.1949, 0.6675], ["H", "4a", 0, 0.4725, 0.2975], ["S", "4a", 0, 0.06, 0.6259], ["S", "4a", 0, 0.2886, 0.0306], ["S", "4a", 0, 0.3084, 0.3051], ["S", "4a", 0, 0.3426, 0.678], ["S", "4a", 0, 0.4993, 0.8969]]}}, "values": {"formation_energy_eV_per_atom": -1.868, "energy_above_hull_meV_per_atom": 18, "cohesive_energy_eV_per_atom": 5.09, "band_gap_eV": 1.75, "gap_is_direct": false, "least_direct_gap_eV": 1.88, "density_g_per_cm3": 4.85, "volume_Å3_per_atom": 25.4, "magnetic_order": "none", "formation_energy_with_spin_orbit_eV_per_atom": -1.874, "band_gap_with_spin_orbit_eV": 1.5, "least_direct_gap_with_spin_orbit_eV": 1.7, "dimensions_of_bonding": 3, "is_polar": true, "nearest_neighbours_Å": {"H–S": 1.35, "Pa–S": 2.47, "Ba–S": 3.09}, "neighbours": {"Ba1 and Ba2": "8 S at 3.09 to 3.61 Å [more S from 4.27 Å]", "Pa": "6 S (1 at 2.47, 1 at 2.63 and 4 at 2.75 Å) [PaS₆ octahedron, uneven bonds, angles 80 to 100°]", "H": "1 S at 1.35 Å, facing 1 S at 2.77 Å (S–H···S 117°)", "S1": "1 Pa at 2.47 Å and 2 Ba at 3.42 and 3.61 Å", "S2 and S3": "2 Pa at 2.75 Å (100° apart) and 3 Ba at 3.24 to 3.42 Å", "S4": "1 Pa at 2.63 Å and 4 Ba at 3.15 Å", "S5": "1 H at 1.35 Å and 4 Ba (2 at 3.09 and 2 at 3.12 Å)"}, "lowest_mixture_of_other_formulas": [{"formula": "Ba5Pa3S12", "space_group": "P-62m", "share_of_atoms": 0.741, "formation_energy_eV_per_atom": -2.245, "structure_is_by_analogy": true}, {"formula": "Ba(H2S)(SH)2", "space_group": "Pmc2_1", "share_of_atoms": 0.222, "formation_energy_eV_per_atom": -0.779, "structure_is_from": "OQMD"}, {"formula": "BaS3", "space_group": "P-42_1m", "share_of_atoms": 0.037, "formation_energy_eV_per_atom": -1.321, "structure_is_from": "the Materials Project"}], "energy_above_that_mixture_meV_per_atom": 18}, "notes_on_the_results": {"notes": ["The crystal's relaxation moved far from the starting structure.", "Through its 8 S, each Ba shares faces with 3 Ba, edges with 3 Ba and 3 Pa, and corners with 4 Ba and 3 Pa. Through its 6 S, Pa shares edges with 6 Ba and 2 Pa, and corners with 6 Ba.", "The formation energy is relative to bcc Ba, tetragonal Pa, H₂ molecules and orthorhombic S₈.", "No moments survive from a start with parallel spins.", "The band gap is indirect, from Γ to the zone-boundary point k = (0.5, 0.5, 0.5). The least direct gap lies at Γ. Here k is in the reciprocal axes of the conventional cell."]}, "run_times": {"relaxation_and_ground_state": ["The learned potential PET-MAD, first guess at the structure, which DFT may not use (18 atoms): 15 s on 4 vCPUs (AMD EPYC).", "r²SCAN+rVV10 single point, 2 runs (18 atoms): 22 s (20 k-points) and 46 s (24 k-points, spin-polarised) on 4 vCPUs (Intel Xeon).", "r²SCAN+rVV10 single point (18 atoms, 120 k-points): 21 s on 16 vCPUs (Intel Xeon).", "r²SCAN+rVV10 relaxation (18 atoms, 24 k-points, 10 steps): 32 s on 16 vCPUs (Intel Xeon).", "r²SCAN+rVV10 single point with band energies, 2 runs (18 atoms, 24 k-points): 8 s (bands at 18 k-points) and 20 s (bands at 49 k-points) on 16 vCPUs.", "r²SCAN+rVV10+SOC single point with band energies, 2 runs (18 atoms, 20 k-points): 44 s (bands at 11 k-points) and 51 s (with a search for the band edges over many further k-points) on 16 vCPUs (Intel Xeon).", "Together these used 52 vCPU-minutes."]}}